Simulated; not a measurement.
{"formula": "GeSeS", "space_group": "Pmm2", "property": "lattice thermal conductivity", "of": {"temperature_K": 300}, "method": {"name": "the phonons' Boltzmann equation with three-phonon, four-phonon and isotope scattering, and wave-like tunnelling between branches, on forces from r²SCAN+rVV10", "program": "The DFT code, phono3py 4.13 and FourPhonon 1.3, with our own scripts for the force constants", "known_error": "In our test of r²SCAN+rVV10 near 300 K on 14 crystals of layers or chains, and none of molecules, it was typically a factor of 1.4 from the measured value, and mostly too high."}, "notes": ["Se and S are ordered here on sites with like surroundings, over which a real sample may mix them at random. The conductivity is the ordered model's. Scattering by disorder is left out, so the disordered alloy's may be several times lower, above all where it mixes unlike masses.", "The conductivity is a mean over directions, for the perfect lattice as it is at 0 K, whether or not that survives to this temperature.", "Across weak bonds the value is the least sure: in three layered crystals, other random supercells moved it by 11 to 24%, and the ratio of the best direction to the worst by up to 37%.", "The strongest bonds set the cubic forces' share, which says little of a loosely held atom.", "The carriers' medians are weighted by the heat that each mode carries, and that of the free path needn't be the product of the other two. These medians follow whichever modes still carry the heat, so more scattering can raise them.", "The carriers' speed along a direction is only its part that way, and the figures that name no direction are of the mean.", "Branches are counted from the lowest at each wavevector.", "The phonons' mesh has 5,733 wavevectors, and a listed mode's share of the heat is that of all its equivalent wavevectors together. The modes nearest Γ also stand for the longer waves that the mesh misses, so their shares, and those of the lowest frequencies, depend on the mesh.", "The grains' walls are taken to scatter every phonon. The values by axis within one grain include tunnelling.", "Wavevectors q are in the reciprocal axes of the conventional cell."], "caution": "Some of these results are doubtful; see the notes after them.", "structure": {"cell": {"a": 3.516, "b": 3.622, "c": 5.722}, "sites": [["Ge", "1a", 0, 0, 0], ["Se", "1b", 0, 0.5, 0.265], ["S", "1c", 0.5, 0, 0.7538]], "relaxed_in": "r²SCAN+rVV10", "starting_structure": "a calculated one from the Alexandria database"}, "values": {"conductivity_W_per_m_K": 17, "conductivity_by_axis_W_per_m_K": {"a": 30, "b": 22, "c": 1.1}, "isotopically_pure_conductivity_W_per_m_K": 18, "conductivity_in_100_nm_grains_W_per_m_K": 12, "conductivity_by_axis_within_one_100_nm_grain_W_per_m_K": {"a": 20, "b": 14, "c": 0.63}, "frequency_below_which_heat_is_carried_in_100_nm_grains_cm-1": {"50%": 73, "90%": 141}, "percent_of_heat_by_the_lowest_three_branches_in_100_nm_grains": 76, "lattice_thermal_diffusivity_mm2_per_s": 11, "isochoric_heat_capacity_MJ_per_m3_K": 1.56, "heat_carriers": {"median_free_path_nm": 37, "median_speed_km_per_s": 3.6, "median_lifetime_ps": 11, "percent_of_heat_capacity_that_carries_half_the_heat": 6.0}, "heat_carriers_along_the_best_direction": {"median_speed_km_per_s": 3.8, "median_lifetime_ps": 10, "percent_of_heat_capacity_that_carries_half_the_heat": 3.3}, "heat_carriers_along_the_worst_direction": {"median_speed_km_per_s": 1.2, "median_lifetime_ps": 29, "percent_of_heat_capacity_that_carries_half_the_heat": 0.22}, "frequency_below_which_heat_is_carried_cm-1": {"50%": 61, "90%": 129}, "percent_of_heat_by_frequency_cm-1": {"0 to 40": 26, "40 to 60": 23, "60 to 80": 15, "80 to 100": 13, "100 to 120": 9, "120 to 140": 6, "140 to 160": 4, "over 160": 4}, "percent_of_heat_by_branch": {"1": 23, "2": 32, "3": 26, "4": 12, "5": 5, "6": 0, "7 to 9": 2}, "modes_that_carry_the_most_heat": [{"branch": 2, "at": "q = (1/21, 1/21, 1/13)", "equivalent_wavevectors": 8, "frequency_cm-1": 25, "speed_km_per_s": 4.9, "lifetime_ps": 71, "percent_of_heat": 1.2}, {"branch": 3, "at": "q = (1/21, 1/21, 1/13)", "equivalent_wavevectors": 8, "frequency_cm-1": 27, "speed_km_per_s": 5.3, "lifetime_ps": 59, "percent_of_heat": 1.2}, {"branch": 3, "at": "q = (1/21, 0, 1/13)", "equivalent_wavevectors": 4, "frequency_cm-1": 27, "speed_km_per_s": 5.4, "lifetime_ps": 74, "percent_of_heat": 0.9}, {"branch": 2, "at": "q = (1/21, 1/21, 0)", "equivalent_wavevectors": 4, "frequency_cm-1": 24, "speed_km_per_s": 5.2, "lifetime_ps": 79, "percent_of_heat": 0.9}, {"branch": 3, "at": "q = (1/21, 1/21, 0)", "equivalent_wavevectors": 4, "frequency_cm-1": 26, "speed_km_per_s": 5.5, "lifetime_ps": 71, "percent_of_heat": 0.9}, {"branch": 3, "at": "q = (0, 1/21, 1/13)", "equivalent_wavevectors": 4, "frequency_cm-1": 25, "speed_km_per_s": 5.0, "lifetime_ps": 80, "percent_of_heat": 0.8}, {"branch": 3, "at": "q = (0, 1/21, 0)", "equivalent_wavevectors": 2, "frequency_cm-1": 24, "speed_km_per_s": 5.3, "lifetime_ps": 120, "percent_of_heat": 0.8}, {"branch": 3, "at": "q = (1/21, 0, 0)", "equivalent_wavevectors": 2, "frequency_cm-1": 26, "speed_km_per_s": 5.6, "lifetime_ps": 92, "percent_of_heat": 0.7}], "heat_capacity_weighted_anharmonic_linewidth_percent_of_frequency": 0.87, "cubic_forces_at_classical_thermal_displacements_percent_of_harmonic": 16, "four_phonon_percent_of_heat_carrying_phonons_scattering": 10, "tunnelling_percent_of_conductivity": 0}, "ground_state": {"method": "r²SCAN+rVV10", "program": "dft", "energy_above_hull_meV_per_atom": 50, "magnetic_order": "none"}, "notes_on_the_results": {"notes": ["The force constants were fitted to the forces in 162 randomly displaced supercells, without the long-range forces of Born charges, which couldn't be calculated.", "The conductivity would be 14% higher without four-phonon scattering, and 11% lower in the relaxation-time approximation.", "Our own correction for the longest sound waves, which phono3py's mesh samples poorly, gives 3% of the conductivity.", "By the fitted force constants, the lowest optical mode at Γ is 81 cm⁻¹, moving the atoms mostly along a, with 57% of its kinetic energy on Se, 31% on Ge and 12% on S; and the lowest mode of the waves that double the cell, at q = (0, 0, 1/2), is 23 cm⁻¹, moving the atoms mostly along a, with 54% of its kinetic energy on Se, 32% on Ge and 14% on S. Under 40 cm⁻¹ the fit can be off by tens of cm⁻¹, and can hide a weak instability. A mode can be low because its atoms are heavy, so these shares needn't show which atom is held most loosely.", "A separate calculation of its harmonic spectrum, by frozen waves, found no imaginary mode at its own wavevectors.", "The remaining notes are on the crystal's structure and ground state.", "The crystal's relaxation began in space group P1 with 3 atoms in the primitive cell, and ended within 0.03 Å of the higher symmetry of space group Pmm2.", "In r²SCAN+rVV10, a gap as narrow as this crystal's is often half the real one, or less."]}, "run_times": {"this_property": ["Drawing of randomly displaced supercells: 1 s on 4 vCPUs (AMD EPYC).", "r²SCAN+rVV10 single point, 166 runs: from 7 s (21 atoms, 36 k-points) to 42 s (30 atoms, 60 k-points) on 16 vCPUs, summing to 48 min.", "phono3py and FourPhonon, phonon Boltzmann transport with three-phonon scattering and randomly sampled four-phonon processes, after a fit of force constants to given forces (3 atoms, 5,733 three-phonon q-points): 6.1 min on 16 vCPUs (Intel Xeon).", "Together these used 14 vCPU-hours."]}}